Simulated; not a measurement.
{"formula": "Tl4RhSbCl12", "space_group": "P4/mmm", "property": "electric field gradients and quadrupole couplings", "method": {"name": "r²SCAN+rVV10", "program": "dft", "known_error": "In our tests on 74 crystals, 83 quadrupole couplings of various elements lay typically 10% from the measured ones, and within 25% four times in five, though small ones can be far off."}, "notes": ["The gradients are for atoms at rest. Vzz is the tensor's principal value of largest size. A coupling is the size of eQVzz/h, for the isotope's tabulated quadrupole moment Q (Stone, IAEA, INDC(NDS)-0833, 2021). A site's number counts its element's sites in the structure's order.", "Spin–orbit coupling is left out, which can move the gradients at and beside Tl and Sb. In our tests it moved some heavy elements' by next to nothing, and Bi's in Bi₂Se₃ by over half.", "We haven't compared a gradient at Tl with measurement, so the known error doesn't cover it."], "caution": "Some of these results are doubtful; see the notes after them.", "values": {"sites": {"Tl": {"Vzz_1e21_V_per_m2": 2.61, "asymmetry": 0.81}, "Rh": {"Vzz_1e21_V_per_m2": -1.5, "asymmetry": 0.0}, "Sb": {"Vzz_1e21_V_per_m2": 3.21, "asymmetry": 0.0, "isotope": "121Sb", "quadrupole_coupling_size_MHz": 42.1, "highest_NQR_line_MHz": 12.6}, "Cl1": {"Vzz_1e21_V_per_m2": 17.4, "asymmetry": 0.0, "Vzz_axis": "along c (towards a neighbouring Rh)", "isotope": "35Cl", "quadrupole_coupling_size_MHz": 34.4, "highest_NQR_line_MHz": 17.2}, "Cl2": {"Vzz_1e21_V_per_m2": 21.6, "asymmetry": 0.0, "Vzz_axis": "along c (towards a neighbouring Sb)", "isotope": "35Cl", "quadrupole_coupling_size_MHz": 42.6, "highest_NQR_line_MHz": 21.3}, "Cl3": {"Vzz_1e21_V_per_m2": 15.2, "asymmetry": 0.07, "Vzz_axis": "at right angles to c (towards a neighbouring Rh)", "isotope": "35Cl", "quadrupole_coupling_size_MHz": 30.1, "highest_NQR_line_MHz": 15.0}, "Cl4": {"Vzz_1e21_V_per_m2": 23.8, "asymmetry": 0.03, "Vzz_axis": "at right angles to c (towards a neighbouring Sb)", "isotope": "35Cl", "quadrupole_coupling_size_MHz": 47.0, "highest_NQR_line_MHz": 23.5}}}, "structure": {"cell": {"a": 6.86, "c": 9.892}, "sites": [["Tl", "4i", 0, 0.5, 0.2184], ["Rh", "1a", 0, 0, 0], ["Sb", "1d", 0.5, 0.5, 0.5], ["Cl", "2g", 0, 0, 0.2373], ["Cl", "2h", 0.5, 0.5, 0.2566], ["Cl", "4j", 0.2416, 0.2416, 0], ["Cl", "4k", 0.2544, 0.2544, 0.5]], "relaxed_in": "r²SCAN+rVV10", "starting_structure": "a guess, made by putting other elements into another crystal's structure, and relaxing or resizing it with learned potentials"}, "ground_state": {"method": "r²SCAN+rVV10", "program": "dft", "energy_above_hull_meV_per_atom": 0, "magnetic_order": "none"}, "notes_on_the_results": {"notes": ["By Löwdin's projections, Cl1's p orbital along the axis of Vzz holds 1.62 electrons, and the two across it 1.89 each on average; Cl2's p orbital along the axis of Vzz holds 1.53 electrons, and the two across it 1.89 each on average; Cl4's p orbital along the axis of Vzz holds 1.51 electrons, and the two across it 1.91 each on average. These counts move charge from anions to cations, so they compare only between sites with like neighbours, and to about 0.03 electron. In our tests such counts followed large changes of a gradient, but not always those of about 10%.", "Where the asymmetry is near 1, Vzz's sign and axis say little.", "The remaining notes are on the crystal's structure and ground state.", "In our tests on compounds of Rh, Ir, Pd, Pt or Au with oxygen or a halogen, so narrow a gap in r²SCAN+rVV10 was typically 45 to 65% narrower than HSE06's, which may itself be too wide."]}, "run_times": {"this_property": ["r²SCAN+rVV10 single point with electric field gradients (18 atoms, 96 k-points): 41 s on 4 vCPUs (Intel Xeon).", "r²SCAN+rVV10 single point (18 atoms, 96 k-points): 25 s on 4 vCPUs (AMD EPYC).", "Together these used 4.4 vCPU-minutes."]}}